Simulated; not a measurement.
{"formula": "MgCu2Ga", "space_group": "P6_3/mmc", "property": "relaxed structure and formation energy", "method": {"name": "r²SCAN", "program": "dft", "known_error": "On alloys and other crystals with few anions or none in our tests, it missed measured formation enthalpies by 0.05 eV per atom and volumes by 1.5% on average. Its competing phases and elements may have used any of our builds. Put on one zero, their energies agreed within 0.13 meV per atom in nine of ten, but about one magnetic run in fifty ended in another state."}, "notes": ["A learned potential took the relaxation's first steps, and DFT finished it. No distortion of lower symmetry was looked for, except any that an order of spins or orbitals brings, so the crystal may be unstable against one.", "The hull is built from a list of measured and predicted phases of these elements, in the same method. Most of those were relaxed by a learned potential and then loosely by DFT, which in a few left the potential's cell as it was.", "In our tests the cohesive energies of 22 transition metals missed by 0.4 eV per atom on average, and a compound carries its elements' errors in proportion.", "The states at the Fermi level are averaged over about 0.1 eV.", "The formation energy is relative to hcp Mg, fcc Cu and α-Ga."], "caution": "Some of these results are doubtful; see the notes after them.", "structure": {"cell": {"a": 4.133, "c": 7.926}, "sites": [["Mg", "2c", "1/3", "2/3", 0.25], ["Cu", "4f", "1/3", "2/3", 0.5832], ["Ga", "2a", 0, 0, 0]], "relaxed_in": "r²SCAN", "before_relaxation": {"source": "a guess, made by putting other elements into another crystal's structure, and relaxing or resizing it with learned potentials", "space_group": "P6_3/mmc", "cell": {"a": 4.127, "c": 7.918}, "sites": [["Mg", "2c", "1/3", "2/3", 0.25], ["Cu", "4f", "1/3", "2/3", 0.5834], ["Ga", "2a", 0, 0, 0]]}}, "values": {"formation_energy_eV_per_atom": -0.185, "energy_above_hull_meV_per_atom": 29, "cohesive_energy_eV_per_atom": 3.27, "band_gap_eV": 0.0, "states_at_fermi_level_per_eV_per_atom": 0.24, "unenhanced_sommerfeld_coefficient_mJ_per_K2_per_mol_of_atoms": 0.58, "density_g_per_cm3": 6.26, "volume_Å3_per_atom": 14.66, "magnetic_order": "none", "dimensions_of_bonding": 3, "is_polar": false, "nearest_neighbours_Å": {"Cu–Ga": 2.48, "Mg–Cu": 2.64}, "neighbours": {"Mg": "8 Cu (2 at 2.64 and 6 at 2.73 Å) and 6 Ga at 3.10 Å", "Cu": "3 Ga at 2.48 Å, 4 Mg (1 at 2.64 and 3 at 2.73 Å) and 4 Cu (1 at 2.64 and 3 at 2.73 Å)", "Ga": "6 Cu at 2.48 Å and 6 Mg at 3.10 Å"}, "shortest_distances_of_other_pairs_Å": {"Ga–Ga": 3.96}, "lowest_mixture_of_other_formulas": [{"formula": "Mg2Cu3Ga", "space_group": "P6_3/mmc", "share_of_atoms": 0.594, "formation_energy_eV_per_atom": -0.238, "structure_is_from": "Alexandria"}, {"formula": "Mg2Cu6Ga5", "space_group": "Pm-3", "share_of_atoms": 0.339, "formation_energy_eV_per_atom": -0.191, "structure_is_from": "the Materials Project"}, {"formula": "Cu9Ga4", "space_group": "P-43m", "share_of_atoms": 0.068, "formation_energy_eV_per_atom": -0.118, "structure_is_from": "the Materials Project"}], "energy_above_that_mixture_meV_per_atom": 29}, "notes_on_the_results": {"notes": ["Learned potentials relaxed some other structures of this formula and put them higher, and DFT didn't calculate them, so one may still be lower. The nearest is in space group Fm-3m, and is estimated to lie about 40 meV per atom higher.", "The relaxed crystal is itself among the listed phases, one built by analogy with a form of MgAu₂Ga.", "No lower state came from starting with parallel spins."]}, "run_times": {"relaxation_and_ground_state": ["The learned potential PET-MAD, first guess at the structure, which DFT may not use (8 atoms): 12 s on 4 vCPUs (Intel Xeon).", "r²SCAN single point, 5 runs (8 atoms): from 9 s (108 k-points, spin-polarised) to 19 s (1,008 k-points) on 4 vCPUs (AMD EPYC), summing to 65 s.", "r²SCAN relaxation (8 atoms, 405 k-points, 5 steps): 11 s on 4 vCPUs (AMD EPYC).", "r²SCAN relaxation (8 atoms, 1,008 k-points, 4 steps): 7 s on 16 vCPUs (AMD EPYC).", "r²SCAN single point with band energies (8 atoms, 500 k-points, bands at 168 k-points): 18 s on 4 vCPUs (AMD EPYC).", "Together these used 8.9 vCPU-minutes."]}}